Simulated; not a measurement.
{"formula": "Mg4Ag2Au", "space_group": "R-3m", "property": "relaxed structure and formation energy", "method": {"name": "r²SCAN", "program": "dft", "known_error": "On alloys and other crystals with few anions or none in our tests, it missed measured formation enthalpies by 0.05 eV per atom and volumes by 1.5% on average. Its competing phases and elements may have used any of our builds. Put on one zero, their energies agreed within 0.13 meV per atom in nine of ten, but about one magnetic run in fifty ended in another state."}, "notes": ["A learned potential took the relaxation's first steps, and DFT finished it. No distortion of lower symmetry was looked for, except any that an order of spins or orbitals brings, so the crystal may be unstable against one.", "The values with spin–orbit coupling rest on a further run, with no atom moved. All the others leave it out.", "The hull is built from a list of measured and predicted phases of these elements, in the same method. Most of those were relaxed by a learned potential and then loosely by DFT, which in a few left the potential's cell as it was.", "In our tests the cohesive energies of 22 transition metals missed by 0.4 eV per atom on average, and a compound carries its elements' errors in proportion.", "The states at the Fermi level are averaged over about 0.1 eV.", "A label such as Mg1 counts that element's sites, in the structure's order.", "The formation energy is relative to hcp Mg, fcc Ag and fcc Au.", "Our list of phases has no other structure of this formula, so none was compared."], "structure": {"cell": {"a": 4.623, "c": 22.241}, "sites": [["Mg", "6c", 0, 0, 0.1272], ["Mg", "6c", 0, 0, 0.3774], ["Ag", "6c", 0, 0, 0.2524], ["Au", "3a", 0, 0, 0]], "relaxed_in": "r²SCAN", "before_relaxation": {"source": "a calculated one from the Alexandria database", "space_group": "R-3m", "cell": {"a": 4.693, "c": 22.136}, "sites": [["Mg", "6c", 0, 0, 0.1274], ["Mg", "6c", 0, 0, 0.3792], ["Ag", "6c", 0, 0, 0.252], ["Au", "3a", 0, 0, 0]]}}, "values": {"formation_energy_eV_per_atom": -0.265, "energy_above_hull_meV_per_atom": 75, "cohesive_energy_eV_per_atom": 2.55, "band_gap_eV": 0.0, "states_at_fermi_level_per_eV_per_atom": 0.25, "unenhanced_sommerfeld_coefficient_mJ_per_K2_per_mol_of_atoms": 0.6, "density_g_per_cm3": 6.17, "volume_Å3_per_atom": 19.6, "magnetic_order": "none", "formation_energy_with_spin_orbit_eV_per_atom": -0.273, "band_gap_with_spin_orbit_eV": 0.0, "states_at_fermi_level_with_spin_orbit_per_eV_per_atom": 0.25, "dimensions_of_bonding": 3, "is_polar": false, "nearest_neighbours_Å": {"Mg–Ag": 2.78, "Mg–Au": 2.83}, "neighbours": {"Mg1": "4 Ag (1 at 2.78 and 3 at 2.86 Å), 1 Au at 2.83 Å and 6 Mg (3 at 3.19 and 3 at 3.25 Å)", "Mg2": "4 Ag (1 at 2.78 and 3 at 2.79 Å), 3 Au at 2.84 Å and 6 Mg (3 at 3.25 and 3 at 3.31 Å)", "Ag": "8 Mg (2 at 2.78, 3 at 2.79 and 3 at 2.86 Å) and 3 Au at 3.22 Å", "Au": "8 Mg (2 at 2.83 and 6 at 2.84 Å) and 6 Ag at 3.22 Å"}, "lowest_mixture_of_other_formulas": [{"formula": "MgAg", "space_group": "Pm-3m", "share_of_atoms": 0.571, "formation_energy_eV_per_atom": -0.211, "structure_is_from": "the Materials Project"}, {"formula": "Mg2Au", "space_group": "Pnma", "share_of_atoms": 0.429, "formation_energy_eV_per_atom": -0.512}], "energy_above_that_mixture_meV_per_atom": 75}, "notes_on_the_results": {"notes": ["No lower state came from starting with parallel spins."]}, "run_times": {"relaxation_and_ground_state": ["The learned potential PET-MAD, first guess at the structure, which DFT may not use (7 atoms): 12 s on 4 vCPUs (AMD EPYC).", "r²SCAN single point, 5 runs (7 atoms): from 6 s (108 k-points, spin-polarised) to 14 s (864 k-points) on 4 vCPUs (AMD EPYC), summing to 46 s.", "r²SCAN relaxation (7 atoms, 256 k-points, 6 steps): 18 s on 4 vCPUs (AMD EPYC).", "r²SCAN single point with band energies (7 atoms, 392 k-points, bands at 168 k-points): 19 s on 4 vCPUs (AMD EPYC).", "r²SCAN single point with density of states (7 atoms, 196 k-points, 1,568-point k-mesh for the density of states): 12 s on 4 vCPUs (AMD EPYC).", "r²SCAN+SOC single point with density of states (7 atoms, 196 k-points, 1,568-point k-mesh for the density of states): 18 s on 16 vCPUs (AMD EPYC).", "Together these used 12 vCPU-minutes."]}}